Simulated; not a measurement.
{"formula": "CsAs3O8", "space_group": "C2/c", "property": "Seebeck coefficient against doping and temperature", "of": {"carriers": "electrons"}, "method": {"name": "Boltzmann equation at a constant relaxation time, on HSE06's bands with spin–orbit coupling, as our own script fitted them to its levels and r²SCAN's", "program": "The DFT code and BoltzTraP2 26.3.1", "known_error": "In our only tests with gaps over 1 eV in r²SCAN, on three oxides and TiCoSb, whose gaps reach 2.2 eV, it fell short of all 14 measured coefficients, typically by a third."}, "notes": ["BoltzTraP2 interpolated the bands from 107 k-points that symmetry leaves distinct, and misses further points near the edges by about 1 meV.", "Each mass is that of one parabolic band with as many electrons and the same conductivity or Seebeck coefficient.", "The values without an axis are for grains of all orientations side by side. In so low a symmetry the axes are the conductivity's principal ones, which are found anew at each doping and temperature.", "While one sign of carrier conducts, the coefficient depends on how the relaxation time changes with energy, and not on its length. The second set of values has scattering in proportion to the density of states, which in doped crystals missed measurements by more, nearly always falling short, and sometimes had the wrong sign.", "The highest power factor is sought among the dopings of 10¹⁷ to 10²¹ per cm³ that give the coefficient the carriers' own sign, and leave the Fermi level within 0.5 eV of the gap.", "Doping only moves the Fermi level in the static crystal's bands, which is crude at 10²¹ per cm³. Phonon drag and polarons are left out, and whether the crystal can be so doped or so heated isn't calculated.", "The remaining notes are on the crystal's structure and ground state.", "The gap in r²SCAN is typically 20 to 30% too narrow, by our tests."], "caution": "Some of these results are doubtful; see the notes after them.", "structure": {"cell": {"a": 8.566, "b": 11.747, "c": 7.625, "beta": 112.7}, "sites": [["Cs", "4e", 0, 0.0763, 0.25], ["As", "4e", 0, 0.4311, 0.25], ["As", "8f", 0.1222, 0.3267, 0.9284], ["O", "8f", 0.1038, 0.3244, 0.68], ["O", "8f", 0.1131, 0.3417, 0.1707], ["O", "8f", 0.1403, 0.4896, 0.9272], ["O", "8f", 0.1504, 0.1734, 0.9702]], "relaxed_in": "r²SCAN", "starting_structure": "a measured one from the Crystallography Open Database"}, "values": {"net_doping_per_cm3": [1e+18, 1e+19, 1e+20, 1e+21], "seebeck_coefficient_microvolt_per_K": {"300 K": [-401, -211, -67, null], "600 K": [-492, -296, -123, null], "900 K": [-546, -349, -166, null]}, "seebeck_coefficient_with_scattering_by_density_of_states_microvolt_per_K": {"300 K": [-351, -167, -40, null], "600 K": [-440, -246, -82, null], "900 K": [-491, -295, -116, null]}, "seebeck_coefficient_by_axis_microvolt_per_K": {"best conducting": {"300 K": [-402, -212, -68, null], "600 K": [-494, -298, -126, null], "900 K": [-550, -353, -171, null]}, "second": {"300 K": [-401, -211, -67, null], "600 K": [-492, -296, -123, null], "900 K": [-546, -349, -166, null]}, "third": {"300 K": [-400, -209, -66, null], "600 K": [-489, -293, -120, null], "900 K": [-541, -344, -160, null]}}, "conductivity_over_relaxation_time_1e18_per_ohm_m_s": {"300 K": [0.057, 0.56, 5.3, null], "600 K": [0.054, 0.54, 5.1, null], "900 K": [0.052, 0.51, 4.9, null]}, "conductivity_over_relaxation_time_by_axis_1e18_per_ohm_m_s": {"best conducting": {"300 K": [0.063, 0.62, 5.9, null], "600 K": [0.061, 0.6, 5.8, null], "900 K": [0.058, 0.58, 5.6, null]}, "second": {"300 K": [0.06, 0.6, 5.6, null], "600 K": [0.058, 0.58, 5.5, null], "900 K": [0.055, 0.55, 5.2, null]}, "third": {"300 K": [0.047, 0.47, 4.3, null], "600 K": [0.044, 0.44, 4.1, null], "900 K": [0.042, 0.41, 3.9, null]}}, "fermi_level_above_the_conduction_band_bottom_eV": {"300 K": [-0.06, 0.01, 0.15, null], "600 K": [-0.17, -0.04, 0.13, null], "900 K": [-0.3, -0.12, 0.11, null]}, "conductivity_mass_in_electron_masses": {"300 K": [0.5, 0.5, 0.53, null], "600 K": [0.52, 0.52, 0.55, null], "900 K": [0.55, 0.55, 0.57, null]}, "seebeck_mass_in_electron_masses": {"300 K": [0.49, 0.49, 0.5, null], "600 K": [0.49, 0.49, 0.5, null], "900 K": [0.5, 0.5, 0.51, null]}, "highest_power_factor_over_relaxation_time_1e10_W_per_m_K2_s": {"300 K": 2.9, "600 K": 7.8, "900 K": 14}, "doping_at_that_power_factor_per_cm3": {"300 K": 3e+19, "600 K": 8e+19, "900 K": 2e+20}, "seebeck_coefficient_at_that_power_factor_microvolt_per_K": {"300 K": -135, "600 K": -135, "900 K": -138}, "gap_of_these_bands_eV": 4.6}, "ground_state": {"method": "r²SCAN", "program": "dft", "energy_above_hull_meV_per_atom": 0, "magnetic_order": "none"}, "notes_on_the_results": {"notes": ["The bands are r²SCAN's, corrected by a fit to HSE06's own levels at 38 k-points. Near the edges the fit misses a point that is left out of it by about 6 meV, on average.", "The bands have a gap of 4.60 eV, against a gap of 3.36 eV in r²SCAN with spin–orbit coupling.", "Within 0.3 eV of their bottom, the conduction bands have minima at Γ (one valley).", "A null Seebeck coefficient at one doping is where the Fermi level would lie over 0.5 eV beyond the gap, which wasn't calculated."]}, "run_times": {"this_property": ["r²SCAN+SOC single point with band energies, 4 runs (24 atoms, 30 k-points): from 13 s (bands at 8 k-points) to 45 s (bands at 26 k-points) on 16 vCPUs, summing to 1.9 min.", "Gaussian-process model of a hybrid's correction to the bands, 3 runs: 1 to 2 s each on 4 vCPUs (Intel Xeon), summing to 4 s.", "HSE06+SOC single point with band energies, 5 runs (24 atoms, 18 k-points, bands at 6 k-points, light settings): 60 s to 4.1 min each on 32 vCPUs, summing to 11 min.", "BoltzTraP2, band interpolation and Boltzmann transport (24 atoms, 14 bands, 107 irreducible k-points): 5 s on 4 vCPUs (Intel Xeon).", "BoltzTraP2, band interpolation and search for valleys (24 atoms, 14 bands, 107 irreducible k-points): 2 s on 4 vCPUs (Intel Xeon).", "Together these used 6.5 vCPU-hours."]}}